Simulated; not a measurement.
{"formula": "Si", "crystal": "Si", "space_group": "Fd-3m", "property": "how much a point defect lowers the lattice thermal conductivity", "of": {"defect": "Zn on Si's site", "site": "8a (0.125, 0.125, 0.125)", "charge": 0, "unpaired_electrons": 2, "guest's_distance_from_that_site_in_r²SCAN_Å": 0.06, "masses_amu": {"Zn": 65.4, "Si": 28.1}, "1e20_per_cm3_as_percent_of_the_atoms": 0.2}, "series": ["Defects on Si's site in Si, at a charge of 0, as scatterers of heat", "Zn on Si's site in Si, at each charge, as a scatterer of heat", "Zn on Si's site in different crystals, at a charge of 0, as a scatterer of heat"], "method": {"programs": "VASP 6.6.1 for the forces, phono3py 4.13 for three-phonon scattering and the Boltzmann equation, FourPhonon 1.3 for four-phonon scattering, and our own scripts for the sum over the three lowest branches, isotope scattering (by Tamura's formula), relaxations, force constants and T-matrix", "steps": ["The defect's spin and starting structure were taken from a separate search of ours in VASP, among several structures. By that search's energies in r²SCAN, set against HSE06's band edges, this is its stable charge for Fermi levels from 0 to 0.44 eV above the valence-band top, in a gap of 1.14 eV.", "It was relaxed in r²SCAN in supercells of 64 and 216 sites, and from r²SCAN's structure in HSE06 and in PBEsol in 64, each at that method's own lattice constants, with its spin held. Since one k-point can distort a defect in the small supercell, r²SCAN relaxed it there with 4 symmetric ones, and the force that one alone then leaves was taken out of the other two methods' relaxations. Its distances and stretching constants are given for the large supercell in r²SCAN, and for the small one in the other two. ", "In each of those, force constants were calculated for the guest and its first neighbours, and for any far-moved or spin-bearing atoms and their neighbours, by moves of ±0.02 Å, with symmetry used for equivalent atoms. In r²SCAN's small supercell that was done for the nearest 17 atoms, out to about the second neighbours, and every method takes the outer ones' part from there. HSE06 and PBEsol take the change from the small supercell to the large one from r²SCAN. Further out, to about 11 Å, the change in the force constants comes from the defect's strain and the pure crystal's third-order constants.", "Each phonon's rate of scattering is the T-matrix's, which holds to all orders for one defect in an endless crystal (after Mingo and others, 2010). It's averaged over the defect's orientations, multiplied by the concentration, and added to the phonon's other rates. A rate that is given for a frequency is a weighted mean over the phonons within about 12% of it, each scaled to it as the fourth power (or within about 20% and as the square, for the pure crystal's). So near a sharp resonance it can be far from the rate at that very frequency. Mass and bonds interfere, so their separate parts don't add up to the whole. A resonance here is a frequency at which one scattering channel's phase shift rises through an odd multiple of π/2, where that channel scatters as strongly as it can. It may be sharp or very broad, and is counted only if the shift goes on by at least 0.1π before it falls back. The shifts are found with the crystal's spectrum smoothed over about 0.2% of its highest frequency, so a resonance that needs a sharper feature of that spectrum, such as a flat band's edge, isn't counted. In 200 tests on coarser grids of frequencies and wavevectors, 96% gave the same result within 3%. In the others the lowest resonance moved by up to 60%, or was found on only one grid.", "The pure crystal was relaxed in each method, at 0 K and with no thermal expansion. HSE06's was relaxed in r²SCAN with the hybrid's change in the forces and stress added, as found in a supercell of 64 atoms.", "Its harmonic force constants come from moving each atom by ±0.02 Å, in r²SCAN in a supercell of 216 atoms. HSE06's and PBEsol's are those, plus the method's own difference from r²SCAN in 64 atoms. Each supercell has one k-point, away from Γ, and a cutoff of 420 eV.", "Its third- and fourth-order constants were fitted to the forces in small, randomly shaken supercells, in r²SCAN and in PBEsol. HSE06 has no fit of its own. It takes r²SCAN's, with the third order multiplied by 1.02, the ratio of the two methods' cubic forces in one shaken supercell.", "The conductivity is the lattice's alone, with three-phonon, four-phonon and natural isotope scattering, and is a mean over directions unless one is named. Relaxation times were summed over a mesh of 29,791 wavevectors, except in the three lowest branches, which our own script summed over 6,000 distinct ones that crowd towards Γ. There the three- and four-phonon rates are interpolated, with the three-phonon ones near Γ calculated on meshes two and four times as fine. For longer waves than were calculated, both are taken to fall as the square of the frequency. What the full solution of the Boltzmann equation adds to the relaxation times' result was taken from a mesh of 9,261 wavevectors, and the tunnelling between branches was added."], "known_error": "This method missed our pass mark against measurements at 300 K. For 11 impurities that give few free carriers, r²SCAN's added thermal resistivity is typically off by a factor of 1.6, either way, where the mark was 1.5. The worst three are off by 2.5 to 3, and the conductivity itself typically by 22%. Of 21 pairs of their samples that differ clearly, 15 are in the right order. A twelfth impurity gave no result. The change in the force constants is cut off beyond the nearest atoms, in every method alike. Against r²SCAN's own forces for a frozen sound wave, on ten dopants, that put the bonds' part of the scattering off by about 10% in the middle of the acoustic band, and by a typical factor of 1.5 (2.7 at worst) at the lowest frequencies tested, either way. Against published calculations of 12 defects, r²SCAN's added resistivity is within 40% for nine. For three shallow dopants it's about two to four times smaller than theirs, which we haven't explained."}, "results": {"r²SCAN": {"mean_conductivity_at_300_K_W_per_m_K": {"pure": 159, "1e17 per cm³": 158, "1e18 per cm³": 153, "1e19 per cm³": 125, "1e20 per cm³": 66.0, "1e21 per cm³": 22.1}, "defects_per_cm3_that_lower_it_by": {"a tenth": 3.2e+18, "half": 6.1e+19}, "with_1e20_defects_per_cm3": {"fall_at_300_K_percent": 58, "added_thermal_resistivity_at_300_K_m_K_per_kW": 8.9, "conductivity_at_300_K_with_part_of_the_scattering_W_per_m_K": {"the change of mass alone": 107, "the change of the bonds alone": 77.2}, "other_conductivities_W_per_m_K": {"at 200 K": {"pure": 285, "with_defects": 93.9}, "at 400 K": {"pure": 110, "with_defects": 52.7}, "at 600 K": {"pure": 67.1, "with_defects": 38.1}, "with boundaries that limit free paths to 20 nm, at 300 K": {"pure": 17.9, "with_defects": 12.4}, "with boundaries that limit free paths to 100 nm, at 300 K": {"pure": 46.2, "with_defects": 22.1}, "with boundaries that limit free paths to 1000 nm, at 300 K": {"pure": 95.0, "with_defects": 34.2}}, "below_which_half_of_the_heat_is_carried_by_relaxation_times_at_300_K": {"frequency_THz": {"pure": 3.1}, "free_path_nm": {"pure": 370}}, "mean_scattering_rates_of_phonons_at_300_K_per_ns": {"1 THz": {"by_the_defects": 0.35, "by_their_mass_alone": 0.05, "by_their_bonds_alone": 0.29, "in_the_pure_crystal": 0.95}, "1.5 THz": {"by_the_defects": 2.1, "by_their_mass_alone": 0.29, "by_their_bonds_alone": 1.6, "in_the_pure_crystal": 2.5}, "2 THz": {"by_the_defects": 10, "by_their_mass_alone": 1.2, "by_their_bonds_alone": 6.3, "in_the_pure_crystal": 5.5}, "3 THz": {"by_the_defects": 340, "by_their_mass_alone": 20, "by_their_bonds_alone": 78, "in_the_pure_crystal": 14}, "4 THz": {"by_the_defects": 150, "by_their_mass_alone": 67, "by_their_bonds_alone": 140, "in_the_pure_crystal": 41}, "6 THz": {"by_the_defects": 120, "by_their_mass_alone": 33, "by_their_bonds_alone": 98, "in_the_pure_crystal": 53}}}, "lowest_resonance": {"frequency_THz": 2.9}, "the_guest's_neighbours": [{"to": "1 Si", "distance_Å": 2.32, "stretching_constant_eV_per_Å2": 7.1}, {"to": "3 Si", "distance_Å": 2.41, "stretching_constant_eV_per_Å2": 3.6}], "Si's_neighbours_in_the_pure_crystal": [{"to": "4 Si", "distance_Å": 2.36, "stretching_constant_eV_per_Å2": 7.8}], "principal_stiffnesses_against_moving_that_atom_alone_eV_per_Å2": {"Zn": [5.6, 5.6, 9.8], "Si in the pure crystal": [13.8, 13.8, 13.8]}}, "HSE06": {"mean_conductivity_at_300_K_W_per_m_K": {"pure": 167, "1e17 per cm³": 167, "1e18 per cm³": 160, "1e19 per cm³": 128, "1e20 per cm³": 66.0, "1e21 per cm³": 21.8}, "defects_per_cm3_that_lower_it_by": {"a tenth": 2.6e+18, "half": 5.3e+19}, "with_1e20_defects_per_cm3": {"fall_at_300_K_percent": 61, "added_thermal_resistivity_at_300_K_m_K_per_kW": 9.2, "conductivity_at_300_K_with_part_of_the_scattering_W_per_m_K": {"the change of mass alone": 112, "the change of the bonds alone": 76.0}, "other_conductivities_W_per_m_K": {"at 200 K": {"pure": 302, "with_defects": 93.3}, "at 400 K": {"pure": 116, "with_defects": 53.1}, "at 600 K": {"pure": 70.9, "with_defects": 38.7}, "with boundaries that limit free paths to 20 nm, at 300 K": {"pure": 18.1, "with_defects": 12.5}, "with boundaries that limit free paths to 100 nm, at 300 K": {"pure": 46.6, "with_defects": 21.9}, "with boundaries that limit free paths to 1000 nm, at 300 K": {"pure": 97.0, "with_defects": 33.3}}, "below_which_half_of_the_heat_is_carried_by_relaxation_times_at_300_K": {"frequency_THz": {"pure": 3.0}, "free_path_nm": {"pure": 440}}, "mean_scattering_rates_of_phonons_at_300_K_per_ns": {"1 THz": {"by_the_defects": 0.4, "by_their_mass_alone": 0.049, "by_their_bonds_alone": 0.33, "in_the_pure_crystal": 0.88}, "1.5 THz": {"by_the_defects": 2.6, "by_their_mass_alone": 0.29, "by_their_bonds_alone": 2.0, "in_the_pure_crystal": 2.3}, "2 THz": {"by_the_defects": 14, "by_their_mass_alone": 1.2, "by_their_bonds_alone": 8.2, "in_the_pure_crystal": 5.0}, "3 THz": {"by_the_defects": 330, "by_their_mass_alone": 20, "by_their_bonds_alone": 130, "in_the_pure_crystal": 13}, "4 THz": {"by_the_defects": 150, "by_their_mass_alone": 67, "by_their_bonds_alone": 160, "in_the_pure_crystal": 39}, "6 THz": {"by_the_defects": 130, "by_their_mass_alone": 33, "by_their_bonds_alone": 100, "in_the_pure_crystal": 56}}}, "lowest_resonance": {"frequency_THz": 2.7}, "the_guest's_neighbours": [{"to": "1 Si", "distance_Å": 2.4, "stretching_constant_eV_per_Å2": 5.6}, {"to": "3 Si", "distance_Å": 2.42, "stretching_constant_eV_per_Å2": 3.8}], "Si's_neighbours_in_the_pure_crystal": [{"to": "4 Si", "distance_Å": 2.35, "stretching_constant_eV_per_Å2": 8.1}], "principal_stiffnesses_against_moving_that_atom_alone_eV_per_Å2": {"Zn": [4.8, 4.8, 9.7], "Si in the pure crystal": [14.3, 14.3, 14.3]}}, "PBEsol": {"mean_conductivity_at_300_K_W_per_m_K": {"pure": 127, "1e17 per cm³": 127, "1e18 per cm³": 123, "1e19 per cm³": 104, "1e20 per cm³": 58.6, "1e21 per cm³": 20.3}, "defects_per_cm3_that_lower_it_by": {"a tenth": 3.9e+18, "half": 7.9e+19}, "with_1e20_defects_per_cm3": {"fall_at_300_K_percent": 54, "added_thermal_resistivity_at_300_K_m_K_per_kW": 9.2, "conductivity_at_300_K_with_part_of_the_scattering_W_per_m_K": {"the change of mass alone": 89.6, "the change of the bonds alone": 68.5}, "other_conductivities_W_per_m_K": {"at 200 K": {"pure": 231, "with_defects": 84.1}, "at 400 K": {"pure": 87.3, "with_defects": 46.1}, "at 600 K": {"pure": 52.9, "with_defects": 32.6}, "with boundaries that limit free paths to 20 nm, at 300 K": {"pure": 15.3, "with_defects": 10.9}, "with boundaries that limit free paths to 100 nm, at 300 K": {"pure": 36.2, "with_defects": 19.1}, "with boundaries that limit free paths to 1000 nm, at 300 K": {"pure": 73.1, "with_defects": 30.0}}, "below_which_half_of_the_heat_is_carried_by_relaxation_times_at_300_K": {"frequency_THz": {"pure": 2.6}, "free_path_nm": {"pure": 540}}, "mean_scattering_rates_of_phonons_at_300_K_per_ns": {"1 THz": {"by_the_defects": 0.47, "by_their_mass_alone": 0.062, "by_their_bonds_alone": 0.39, "in_the_pure_crystal": 1.1}, "1.5 THz": {"by_the_defects": 2.9, "by_their_mass_alone": 0.38, "by_their_bonds_alone": 2.2, "in_the_pure_crystal": 2.8}, "2 THz": {"by_the_defects": 16, "by_their_mass_alone": 1.7, "by_their_bonds_alone": 8.8, "in_the_pure_crystal": 6.3}, "3 THz": {"by_the_defects": 190, "by_their_mass_alone": 47, "by_their_bonds_alone": 130, "in_the_pure_crystal": 21}, "4 THz": {"by_the_defects": 110, "by_their_mass_alone": 46, "by_their_bonds_alone": 110, "in_the_pure_crystal": 66}, "6 THz": {"by_the_defects": 100, "by_their_mass_alone": 28, "by_their_bonds_alone": 93, "in_the_pure_crystal": 84}}}, "lowest_resonance": {"frequency_THz": 2.6}, "the_guest's_neighbours": [{"to": "3 Si", "distance_Å": 2.36, "stretching_constant_eV_per_Å2": 5.0}, {"to": "1 Si", "distance_Å": 2.38, "stretching_constant_eV_per_Å2": 5.4}], "Si's_neighbours_in_the_pure_crystal": [{"to": "4 Si", "distance_Å": 2.35, "stretching_constant_eV_per_Å2": 7.7}], "principal_stiffnesses_against_moving_that_atom_alone_eV_per_Å2": {"Zn": [6.4, 6.4, 9.4], "Si in the pure crystal": [13.1, 13.1, 13.1]}}}, "agreement": "At 300 K, 1e20 of these defects per cm³ lower the mean conductivity by 58% in r²SCAN, 61% in HSE06 and 54% in PBEsol. So the methods agree closely on the added resistivity, whose largest value is 1.04 times the smallest. Beside that of the Si that it replaces, the guest's mean stiffness is 49% lower in r²SCAN, 55% lower in HSE06 and 44% lower in PBEsol. In every method the change of the bonds alone scatters more than that of mass. The lowest resonance is at 2.9 THz in r²SCAN, 2.7 THz in HSE06 and 2.6 THz in PBEsol.", "structure": {"host": {"cell_in_Å": {"r²SCAN": {"a": 5.44}, "HSE06": {"a": 5.432}, "PBEsol": {"a": 5.436}}, "sites_in_r²SCAN": [["Si", "8a", 0.125, 0.125, 0.125]], "origin_choice": 2, "starting_structure": "a measured one from the Crystallography Open Database"}, "the_guest's_place_in_r²SCAN_as_fractions_of_the_cell": [0.119, 0.131, 0.131], "nearby_atoms_in_r²SCAN_in_Å_from_the_guest_with_x_along_a_and_y_in_the_plane_of_a_and_b": [["Zn", 0.0, 0.0, 0.0], ["Si", -1.34, 1.34, 1.34], ["Si", 1.43, -1.43, 1.31], ["Si", 1.43, 1.31, -1.43], ["Si", -1.31, -1.43, -1.43], ["Si", 0.0, 2.7, 2.7], ["Si", -2.7, 0.0, 2.7], ["Si", -2.7, 2.7, 0.0], ["Si", -2.68, -2.74, -0.03], ["Si", 2.74, 2.68, -0.04], ["Si", 0.03, 2.68, -2.74], ["Si", -2.68, -0.04, -2.74], ["Si", 0.03, -2.74, 2.68], ["Si", 2.74, -0.04, 2.68], ["Si", 0.04, -2.77, -2.77], ["Si", 2.77, -0.04, -2.77], ["Si", 2.77, -2.77, -0.04]]}, "notes": {"on all the methods": ["These values are for this defect alone, spread at random, with no clusters or precipitates. The higher concentrations may be far more than the crystal can dissolve.", "Scattering by the defect's spin, or by its hopping between equivalent distortions, is left out.", "Spin–orbit coupling is left out.", "In r²SCAN, the added resistivity at 1e20 per cm³ changes by 2.5% without the finest mesh of wavevectors, by relaxation times, and by 7.6% if the second neighbours' own force constants come from the strain alone.", "The pure crystal's own force constants and scattering rates were calculated once beforehand, in 83 core-hours, which the runs below leave out."], "on r²SCAN": ["Its highest filled level lies only 0.39 eV below the lowest empty one of that spin. The force constants are sensitive to that gap, and phonons may also scatter by exciting the electrons, which is left out."]}, "run_times": ["r²SCAN relaxation in VASP, 3 runs (64 to 216 atoms): 538 to 2,568 s each on 32 vCPUs (AMD EPYC, Intel Xeon).", "r²SCAN relaxation in VASP (64 atoms): 202 s on 16 vCPUs (AMD EPYC).", "r²SCAN force constants in VASP (64 atoms): 1,253 s on 16 vCPUs (AMD EPYC).", "the change in the force constants, and the supercell's stability, 4 runs: 1 to 2 s each on 4 vCPUs (AMD EPYC, Intel Xeon).", "r²SCAN force constants in VASP, 3 runs (216 atoms): 1,330 to 1,749 s each on 32 vCPUs (Intel Xeon).", "the T-matrix, and the Boltzmann equation in phono3py, 3 runs: 295 to 368 s each on 16 vCPUs (AMD EPYC, Intel Xeon).", "the scattering's phase shifts, for any resonances, 3 runs: 79 to 90 s each on 16 vCPUs (AMD EPYC).", "HSE06 relaxation in VASP (64 atoms): 732 s on 16 vCPUs (AMD EPYC).", "HSE06 single point, with the orbitals' phases, in VASP (64 atoms): 343 s on 16 vCPUs (Intel Xeon).", "HSE06 force constants in VASP, 3 runs (64 atoms): 1,139 to 1,311 s each on 16 vCPUs (AMD EPYC).", "PBEsol relaxation in VASP (64 atoms): 91 s on 16 vCPUs (AMD EPYC).", "PBEsol force constants in VASP (64 atoms): 322 s on 16 vCPUs (Intel Xeon)."]}